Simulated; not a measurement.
{"formula": "Ni9SnSb2", "space_group": "P4/mmm", "property": "electric field gradients and quadrupole couplings", "method": {"name": "r²SCAN", "program": "our DFT code", "known_error": "In our tests on 74 crystals, 83 quadrupole couplings of various elements lay typically 10% from the measured ones, and within 25% four times in five, though small ones can be far off."}, "notes": ["The gradients are for atoms at rest. Vzz is the tensor's principal value of largest size. A coupling is the size of eQVzz/h, for the isotope's tabulated quadrupole moment Q (Stone, IAEA, INDC(NDS)-0833, 2021). A site's number counts its element's sites in the structure's order.", "Spin–orbit coupling is left out, which can move the gradients at and beside Sn and Sb. In our tests it moved some heavy elements' by next to nothing, and Bi's in Bi₂Se₃ by over half.", "The gradient at Ni1, Ni2, Ni3 and Ni4 is less sure than the known error says. In our repeats of gradients over 0.3 × 10²¹ V/m² that passed our other checks, our DFT code's and VASP's sizes differed by over a quarter at 17 of 48 sites of Ni and 12 of 44 of Ir, against 4% of all others."], "caution": "Some of these results are doubtful; see the notes after them.", "values": {"sites": {"Ni1": {"Vzz_1e21_V_per_m2": -4.4, "asymmetry": 0.0, "isotope": "61Ni", "quadrupole_coupling_size_MHz": 17.2, "highest_NQR_line_MHz": 8.62}, "Ni2": {"Vzz_1e21_V_per_m2": -5.52, "asymmetry": 0.03, "isotope": "61Ni", "quadrupole_coupling_size_MHz": 21.6, "highest_NQR_line_MHz": 10.8}, "Ni3": {"Vzz_1e21_V_per_m2": -5.33, "asymmetry": 0.0, "isotope": "61Ni", "quadrupole_coupling_size_MHz": 20.9, "highest_NQR_line_MHz": 10.4}, "Ni4": {"Vzz_1e21_V_per_m2": -4.9, "asymmetry": 0.04, "isotope": "61Ni", "quadrupole_coupling_size_MHz": 19.2, "highest_NQR_line_MHz": 9.6}, "Sn": {"Vzz_1e21_V_per_m2": -0.31, "asymmetry": 0.0}, "Sb": {"Vzz_1e21_V_per_m2": 0.4, "asymmetry": 0.0, "Vzz_axis": "along c", "isotope": "121Sb", "quadrupole_coupling_size_MHz": 5.2, "highest_NQR_line_MHz": 1.56}}}, "structure": {"cell": {"a": 3.691, "c": 11.057}, "sites": [["Ni", "1a", 0, 0, 0], ["Ni", "2e", 0, 0.5, 0.5], ["Ni", "2g", 0, 0, 0.335], ["Ni", "4i", 0, 0.5, 0.168], ["Sn", "1c", 0.5, 0.5, 0], ["Sb", "2h", 0.5, 0.5, 0.3327]], "relaxed_in": "r²SCAN", "starting_structure": "a calculated one from the Alexandria database"}, "ground_state": {"method": "r²SCAN", "program": "our DFT code", "energy_above_hull_meV_per_atom": 22, "magnetic_order": "none"}, "notes_on_the_results": {"notes": ["At Sb, a coarser mesh of k-points changes the gradient by 24%.", "By Löwdin's projections, Sb's p orbital along the axis of Vzz holds 1.19 electrons, and the two across it 1.20 each on average. These counts move charge from anions to cations, so they compare only between sites with like neighbours, and to about 0.03 electron. In our tests an imbalance of under 0.2 electron followed the gradient poorly.", "At Ni1, Ni2, Ni3, Ni4 and Sn, a coarser mesh of k-points may change the gradient by up to a quarter, or by 0.04 × 10²¹ V/m² where it is small."]}, "run_times": {"this_property": ["Our DFT code, r²SCAN single point with electric field gradients (12 atoms, 1,152 k-points): 24 s on 16 vCPUs (AMD EPYC).", "Our DFT code, r²SCAN single point with electric field gradients (12 atoms, 588 k-points): 36 s on 4 vCPUs (AMD EPYC).", "Our DFT code, r²SCAN single point (12 atoms, 588 k-points): 58 s on 4 vCPUs (AMD EPYC).", "Together these used 13 vCPU-minutes."]}}